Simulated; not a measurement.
{"formula": "LaCoZn", "space_group": "C2/m", "property": "orbital make-up of the electronic states", "method": {"name": "r²SCAN, with Löwdin's projections of the states", "program": "our DFT code", "known_error": "In our tests on 61 crystals, our DFT code and VASP agreed within 0.05 eV on a centre and 1 point on a share nine times in ten, but another choice of orbitals often changes a share by 10 to 60% of itself, and typically moves a centre by 0.1 eV, or by 0.3 for an early metal's d and 0.7 for a metal's p."}, "notes": ["Our DFT code projects the states on free atoms' orbitals, made orthogonal by Löwdin's method, and our own script averages over energy, so counts and shares are approximate.", "A shell's centre is the mean energy of the middle 80% of its filled states, over all its element's atoms, and its marks are the means around their 10% and 90% points. Its count includes its share of the bonds, so a formally empty shell has one too.", "In our tests against measurement (in arXiv:1505.05245 and arXiv:2007.11150), r²SCAN put the d states of Zn and Cd 1.6 to 3.2 eV too high.", "Energies are from the Fermi level, and states are counted down to −12 eV, or −17 for La 5d and Zn 3d. A shell may have gaps between its marks, so its centre is a mean and needn't be a level. Weight in a distant band can pull a mark far out, and the centre too.", "Densities of states are of both spins, and are converged to about 5%, except beside narrow peaks and in dips. Those at the Fermi level are averaged over about 0.1 eV, so beside a steep edge they take in its tail.", "The rest of the states lies in shells that aren't named, such as most elements' outer s, or in no orbital, as between the atoms. Most metals' empty p shells aren't projected on, so their neighbours' counts and shares take in part of that weight.", "The d shell of La is wide enough to take in part of the neighbours' states, so its weight in the filled states and at the Fermi level can be too high.", "The f shell of La is empty in the free atom, so its count is mixed in from other states, and its weight in the filled states and at the Fermi level depends much on the projection.", "The remaining notes are on the crystal's structure and ground state.", "r²SCAN puts the magnetic metals Cr, Fe and Co too low in energy beside many of their compounds, so one that has been made can seem unstable, most of all where that element is among its competing phases.", "r²SCAN can give a metal moments that are too large, or that the real one lacks, and can choose the wrong order."], "structure": {"cell": {"a": 12.067, "b": 4.14, "c": 5.135, "beta": 104.19}, "sites": [["La", "4i", 0.115, 0, 0.314], ["Co", "4i", 0.2154, 0, 0.9116], ["Zn", "4i", 0.4066, 0, 0.2197]], "relaxed_in": "r²SCAN", "starting_structure": "a calculated one from the Open Quantum Materials Database"}, "values": {"filled_shells": {"La 5d": {"electrons_per_atom": 2.6, "centre_eV": -1.96, "lower_mark_eV": -5.0, "upper_mark_eV": -0.3}, "La 4f": {"electrons_per_atom": 0.2, "centre_eV": -1.38, "lower_mark_eV": -3.6, "upper_mark_eV": -0.2}, "Co 3d": {"electrons_per_atom": 7.9, "centre_eV": -2.03, "lower_mark_eV": -3.4, "upper_mark_eV": -0.7}, "Zn 3d": {"electrons_per_atom": 9.9, "centre_eV": -7.18, "lower_mark_eV": -7.3, "upper_mark_eV": -7.1}}, "states_at_the_fermi_level_per_eV_per_atom": 0.69, "mean_states_per_eV_per_atom_in_ranges_from_the_fermi_level": {"−1.5 to 0 eV": 0.99, "−0.3 to 0 eV": 0.82, "0 to 0.3 eV": 0.61, "0 to 1.5 eV": 0.83}, "shares_at_the_fermi_level_percent": {"La 5d": 42, "Co 3d": 31, "La 4f": 5, "Zn 3d": 1, "the rest": 22}, "states_at_the_fermi_level_per_eV_per_atom_of_its_element": {"La 5d": 0.86, "La 4f": 0.097, "Co 3d": 0.64, "Zn 3d": 0.011}}, "ground_state": {"method": "r²SCAN", "program": "our DFT code", "energy_above_hull_meV_per_atom": 61, "magnetic_order": "antiferromagnetic"}, "notes_on_the_results": {"notes": ["Within 1.5 eV of the Fermi level the density of states, per eV and atom and averaged over about 0.1 eV, is highest (1.64) at the lower end of that range. Within 1.5 eV of the Fermi level it is lowest (0.59) at +0.25 eV."]}, "run_times": {"this_property": ["Our DFT code, r²SCAN single point with density of states (12 atoms, 324 k-points, 2,023-point k-mesh for the density of states, spin-polarised): 2.8 min on 16 vCPUs (AMD EPYC)."]}}